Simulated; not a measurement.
{"formula": "Na2CuPd2O6", "space_group": "C2/m", "property": "refractive index and optical absorption", "method": {"name": "r²SCAN by independent particles, moved to HSE06's gap, without excitons, local fields, phonons or spin–orbit coupling", "program": "dft", "known_error": "We have no test on magnets, and in our tests on 54 other crystals with direct gaps over 1.2 eV, it missed the refractive index measured below the gap by 3% on average."}, "notes": ["The onsets share the error of HSE06's gap. In our tests on nine magnetic oxides of copper, HSE06's gap was always wider than the measured one, by 1.4 eV on average.", "The remaining notes are on the crystal's structure and ground state.", "r²SCAN can choose the wrong magnetic order, or give one to a crystal that really has none."], "caution": "Some of these results are doubtful; see the notes after them.", "structure": {"cell": {"a": 5.16, "b": 9.319, "c": 5.621, "beta": 107.04}, "sites": [["Na", "4g", 0, 0.1597, 0], ["Cu", "2c", 0, 0, 0.5], ["Pd", "4h", 0, 0.3346, 0.5], ["O", "4i", 0.2639, 0, 0.3151], ["O", "8j", 0.2334, 0.1797, 0.6983]], "relaxed_in": "r²SCAN", "starting_structure": "a calculated one from the Alexandria database"}, "values": {"refractive_index_at_long_wavelengths": 2.35, "electronic_permittivity": 5.51, "refractive_index_at_589_nm": 2.5, "refractive_index_at_589_nm_by_polarisation": {"perpendicular to the ab plane": 2.15, "along a": 2.64, "along b": 2.68}, "birefringence_at_long_wavelengths": 0.419, "birefringence_at_589_nm": 0.534, "abbe_number": null, "onset_of_direct_absorption_at_1_per_μm_eV": 2.69, "onset_above_band_gap_eV": 0.13, "onset_of_direct_absorption_at_10_per_μm_eV": 3.23, "direct_absorption_at_589_nm_per_μm": 0, "efficiency_of_an_ideal_solar_cell_0.5_μm_thick_by_direct_absorption_percent": 8.4}, "ground_state": {"method": "r²SCAN", "program": "dft", "energy_above_hull_meV_per_atom": 0, "magnetic_order": "antiferromagnetic"}, "notes_on_the_results": {"notes": ["Every transition is moved up by 1.91 eV, which makes the least direct gap 2.65 eV, as in HSE06. The band gap in HSE06 is 2.56 eV, and without phonons nothing is absorbed between the two.", "The transition across r²SCAN's least direct gap is forbidden or nearly so: its Kane energy 2|p|²/m is under 0.01 eV. No transition at that point up to 3.0 eV higher has a mean Kane energy of 1 eV.", "Some polarisation reaches 1 per μm at 2.67 eV, and at 2.87 eV all of them do, a spread of 0.21 eV. The first polarisation lies at 3° from b and the last nearly perpendicular to the ab plane, 89° apart.", "Up to 10 eV, the mean ε₂, smoothed by 0.1 eV, has 5 peaks, of which the lowest in energy and the most prominent are 2.2 at 3.5 eV, 9.8 at 5.7 eV, 7.3 at 6.9 eV and 3.4 at 8.2 eV.", "The mean index rises by 0.1633 from 656 to 486 nm, for an Abbe number of 9.2, which doesn't count, since the crystal absorbs at or near those wavelengths.", "Sunlight (AM1.5G) offers 5.5 mA/cm² above the band gap of 2.56 eV, of which a film 500 nm thick on a mirror, with no reflection at its front, absorbs 4.1 by direct transitions. With only the radiative loss of a perfect absorber with that gap, a film's efficiency would be 8.4%. That is as uncertain as the absorption near the edge.", "The shift exceeds the gap that it corrects, so the strength of the absorption near the edge is uncertain. Where that absorption is strong, the index is uncertain too, even at long wavelengths. In a magnet one shift for all transitions is crude, and those within an ion's own shell, which colour many such crystals, are missing.", "The remaining notes are on the crystal's structure and ground state.", "Without a U, the gap in r²SCAN of a compound with moments on an open d shell can be several times too narrow."]}, "run_times": {"this_property": ["HSE06 single point with band energies (22 atoms, 32 k-points, bands at 8 k-points, spin-polarised): 2.8 min on 16 vCPUs (Intel Xeon).", "r²SCAN single point with independent-particle optics (22 atoms, 144 k-points, 72-point k-mesh for the optics, 189 bands, k·p interpolation between the k-points, spin-polarised): 3.5 min on 16 vCPUs (Intel Xeon).", "r²SCAN single point with independent-particle optics (22 atoms, 144 k-points, 1 k-point for the optics, 48 empty bands, spin-polarised): 40 s on 16 vCPUs (AMD EPYC).", "Together these used 1.8 vCPU-hours."]}}